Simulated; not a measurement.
{"formula": "RbH2PO2", "space_group": "Pnma", "property": "Seebeck coefficient against doping and temperature", "of": {"carriers": "electrons"}, "method": {"name": "Boltzmann equation at a constant relaxation time, on r²SCAN's bands with spin–orbit coupling", "program": "The DFT code and BoltzTraP2 26.3.1", "known_error": "In our only tests with gaps over 1 eV in r²SCAN, on three oxides and TiCoSb, whose gaps reach 2.2 eV, it fell short of all 14 measured coefficients, typically by a third."}, "notes": ["BoltzTraP2 interpolated the bands from 98 k-points that symmetry leaves distinct, and misses further points near the edges by about 1 meV.", "Each mass is that of one parabolic band with as many electrons and the same conductivity or Seebeck coefficient.", "The values without an axis are for grains of all orientations side by side.", "While one sign of carrier conducts, the coefficient depends on how the relaxation time changes with energy, and not on its length. The second set of values has scattering in proportion to the density of states, which in doped crystals missed measurements by more, nearly always falling short, and sometimes had the wrong sign.", "The highest power factor is sought among the dopings of 10¹⁷ to 10²¹ per cm³ that give the coefficient the carriers' own sign, and leave the Fermi level within 0.5 eV of the gap.", "Doping only moves the Fermi level in the static crystal's bands, which is crude at 10²¹ per cm³. Phonon drag and polarons are left out, and whether the crystal can be so doped or so heated isn't calculated.", "The remaining notes are on the crystal's structure and ground state.", "The gap in r²SCAN is typically 20 to 30% too narrow, by our tests."], "structure": {"cell": {"a": 7.887, "b": 6.444, "c": 7.528}, "sites": [["Rb", "4c", 0.1293, 0.25, 0.1394], ["H", "4c", -0.0177, 0.25, 0.5547], ["H", "4c", 0.2613, 0.25, 0.5509], ["P", "4c", 0.1232, 0.25, 0.6725], ["O", "8d", 0.1251, 0.0492, 0.7746]], "relaxed_in": "r²SCAN", "starting_structure": "a measured one from the Crystallography Open Database"}, "values": {"net_doping_per_cm3": [1e+18, 1e+19, 1e+20, 1e+21], "seebeck_coefficient_microvolt_per_K": {"300 K": [-595, -398, -208, -61], "600 K": [-681, -483, -287, -111], "900 K": [-729, -530, -333, -147]}, "seebeck_coefficient_with_scattering_by_density_of_states_microvolt_per_K": {"300 K": [-545, -348, -168, -44], "600 K": [-641, -443, -250, -82], "900 K": [-690, -492, -295, -113]}, "seebeck_coefficient_by_axis_microvolt_per_K": {"a": {"300 K": [-599, -402, -211, -64], "600 K": [-687, -489, -293, -118], "900 K": [-737, -539, -342, -157]}, "b": {"300 K": [-598, -401, -210, -55], "600 K": [-675, -477, -280, -93], "900 K": [-711, -513, -315, -120]}, "c": {"300 K": [-572, -375, -188, -54], "600 K": [-660, -462, -268, -93], "900 K": [-706, -508, -311, -125]}}, "conductivity_over_relaxation_time_1e18_per_ohm_m_s": {"300 K": [0.024, 0.24, 2.4, 22], "600 K": [0.023, 0.23, 2.3, 22], "900 K": [0.022, 0.22, 2.2, 21]}, "conductivity_over_relaxation_time_by_axis_1e18_per_ohm_m_s": {"a": {"300 K": [0.047, 0.47, 4.7, 46], "600 K": [0.046, 0.46, 4.6, 46], "900 K": [0.046, 0.46, 4.6, 46]}, "b": {"300 K": [0.016, 0.16, 1.5, 14], "600 K": [0.015, 0.15, 1.5, 13], "900 K": [0.013, 0.13, 1.3, 12]}, "c": {"300 K": [0.01, 0.1, 0.94, 7.1], "600 K": [0.0082, 0.082, 0.79, 6.6], "900 K": [0.0071, 0.071, 0.7, 6.0]}}, "fermi_level_above_the_conduction_band_bottom_eV": {"300 K": [-0.12, -0.06, 0.01, 0.16], "600 K": [-0.29, -0.17, -0.04, 0.14], "900 K": [-0.47, -0.29, -0.11, 0.12]}, "conductivity_mass_in_electron_masses": {"300 K": [1.2, 1.2, 1.2, 1.3], "600 K": [1.2, 1.2, 1.2, 1.3], "900 K": [1.3, 1.3, 1.3, 1.3]}, "seebeck_mass_in_electron_masses": {"300 K": [2.2, 2.2, 2.2, 2.1], "600 K": [2.1, 2.1, 2.1, 2.0], "900 K": [2.1, 2.1, 2.1, 2.0]}, "highest_power_factor_over_relaxation_time_1e10_W_per_m_K2_s": {"300 K": 12, "600 K": 28, "900 K": 46}, "doping_at_that_power_factor_per_cm3": {"300 K": 2e+20, "600 K": 6e+20, "900 K": 9e+20}, "seebeck_coefficient_at_that_power_factor_microvolt_per_K": {"300 K": -146, "600 K": -148, "900 K": -155}, "gap_of_these_bands_eV": 5.78}, "ground_state": {"method": "r²SCAN", "program": "dft", "energy_above_hull_meV_per_atom": 37, "magnetic_order": "none"}, "notes_on_the_results": {"notes": ["The bands have a gap of 5.78 eV, against a gap of 5.78 eV without spin–orbit coupling.", "Within 0.3 eV of their bottom, the conduction bands have minima at a point near k = (0, 0, 0.35) (2 valleys). Here k is in the reciprocal axes of the conventional cell. Valleys with a barrier of under 15 meV between them count as one."]}, "run_times": {"this_property": ["r²SCAN+SOC single point with band energies, 3 runs (24 atoms, 36 k-points): from 13 s (bands at 5 k-points) to 70 s (bands at 99 k-points) on 16 vCPUs (Intel Xeon), summing to 1.9 min.", "BoltzTraP2, band interpolation and Boltzmann transport (24 atoms, 20 bands, 98 irreducible k-points): 6 s on 4 vCPUs (AMD EPYC).", "BoltzTraP2, band interpolation and search for valleys (24 atoms, 20 bands, 98 irreducible k-points): 2 s on 4 vCPUs (AMD EPYC).", "Together these used 30 vCPU-minutes."]}}